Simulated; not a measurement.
{"formula": "Nd3MnBi5", "space_group": "P6_3/mcm", "property": "relaxed structure and formation energy", "method": {"name": "r²SCAN+rVV10", "program": "our DFT code"}, "notes": ["A learned potential took the relaxation's first steps, and DFT finished it. No distortion of lower symmetry was looked for, except any that an order of spins or orbitals brings, so the crystal may be unstable against one.", "The values with spin–orbit coupling rest on a further run, with no atom moved and the spins started along c. All the others leave it out. The coupling's change in the states at the Fermi level is from a coarse mesh of k-points, which in our tests left it up to 0.06 per eV per atom off.", "The hull is built from a list of measured and predicted phases of these elements, in the same method. Most of those were relaxed by a learned potential and then loosely by DFT, which in a few left the potential's cell as it was.", "The states at the Fermi level are averaged over about 0.1 eV.", "A label such as Bi1 counts that element's sites, in the structure's order.", "Our list of phases has no other structure of this formula, so none was compared.", "Nd is calculated as trivalent, with its 4f electrons held in the core, so their moment and levels are left out. Its PAW file is pslibrary's, regenerated with an added f projector that was set by agreement with VASP.", "Holding 4f in the core leaves false steps in formation energy from one lanthanide to the next. The energy above the hull mostly cancels these steps. A frozen 4f shell overstates the lanthanides' contraction.", "Its values with spin–orbit coupling are our DFT code's without it, plus the changes that VASP finds in r²SCAN, since our DFT code can't add it with our PAW files that hold 4f electrons in the core.", "r²SCAN+rVV10 can give a metal moments that are too large, or that the real one lacks, and can choose the wrong order."], "values": {"formation_energy_eV_per_atom": -0.744, "energy_above_hull_meV_per_atom": 76, "band_gap_eV": 0.0, "states_at_fermi_level_per_eV_per_atom": 0.37, "unenhanced_sommerfeld_coefficient_mJ_per_K2_per_mol_of_atoms": 0.87, "density_g_per_cm3": 9.86, "volume_Å3_per_atom": 28.67, "magnetic_order_without_4f_moments": "ferromagnetic", "kind_of_order_is_decided_in_this_method": true, "net_moment_without_4f_moments_μB_per_formula_unit": 3.87, "formation_energy_with_spin_orbit_eV_per_atom": -0.753, "band_gap_with_spin_orbit_eV": 0.0, "states_at_fermi_level_with_spin_orbit_per_eV_per_atom": 0.45, "dimensions_of_bonding": 3, "is_polar": false, "nearest_neighbours_Å": {"Mn–Bi": 2.95, "Bi–Bi": 3.22, "Nd–Bi": 3.22}, "neighbours": {"Nd": "9 Bi at 3.22 to 3.51 Å", "Mn": "6 Bi at 2.95 Å and 2 Mn at 3.22 Å", "Bi1": "2 Bi at 3.22 Å and 6 Nd at 3.42 Å", "Bi2": "2 Mn at 2.95 Å and 5 Nd (2 at 3.22, 2 at 3.43 and 1 at 3.51 Å)"}, "shortest_distances_of_other_pairs_Å": {"Nd–Nd": 3.98, "Nd–Mn": 3.98}, "lowest_mixture_of_other_formulas": [{"formula": "NdBi", "space_group": "Fm-3m", "share_of_atoms": 0.667, "formation_energy_eV_per_atom": -1.213, "structure_is_from": "the Materials Project"}, {"formula": "MnBi", "space_group": "P6_3/mmc", "share_of_atoms": 0.222, "formation_energy_eV_per_atom": -0.05, "structure_is_from": "the Materials Project"}, {"formula": "Bi", "share_of_atoms": 0.111}], "energy_above_that_mixture_meV_per_atom": 76}, "measured": ["Measured at 193 K: a = 9.544 Å and c = 6.409 Å (Zelinska and Mar, Inorganic Chemistry, 2007; COD 4304075). The relaxed volume is 2.1% larger. In the measured cell, the relaxed fractional coordinates put every atom within 0.04 Å of its measured place.", "Measured: volume 28.09 Å³/atom (193 K, diffraction)."], "structure": {"cell": {"a": 9.62, "c": 6.438}, "sites": [["Nd", "6g", 0.3787, 0, 0.25], ["Mn", "2b", 0, 0, 0], ["Bi", "4d", "1/3", "2/3", 0], ["Bi", "6g", 0.7431, 0, 0.25]], "relaxed_in": "r²SCAN+rVV10", "before_relaxation": {"source": "a measured one from the Crystallography Open Database", "space_group": "P6_3/mcm", "cell": {"a": 9.544, "c": 6.409}, "sites": [["Nd", "6g", 0.3811, 0, 0.25], ["Mn", "2b", 0, 0, 0], ["Bi", "4d", "1/3", "2/3", 0], ["Bi", "6g", 0.7389, 0, 0.25]]}}, "notes_on_the_results": {"notes": ["The formation energy is relative to double hcp Nd, antiferromagnetic δ-Mn (lower in r²SCAN+rVV10 than its usual form) and rhombohedral Bi.", "The relaxed crystal is itself among the listed phases, one from the Materials Project, and the Materials Project or the COD lists a sample in its space group."], "on_the_method": {"known_error": "On compounds with a large volume per atom in our tests, it missed measured formation enthalpies by 0.06 eV per atom and volumes by 1.7% on average. Its competing phases and elements may have used any of our builds. Put on one zero, their energies agreed within 0.13 meV per atom in nine of ten, but about one magnetic run in fifty ended in another state."}}, "run_times": {"relaxation_and_ground_state": ["The learned potential PET-OMat, first guess at the structure, which DFT may not use (18 atoms): 9 s on 4 vCPUs (Intel Xeon).", "Our DFT code, r²SCAN+rVV10 single point, 9 runs (spin-polarised): from 23 s (18 atoms, 96 k-points, light settings) to 3.4 min (36 atoms, 48 k-points, light settings) on 4 vCPUs, summing to 16 min.", "Our DFT code, r²SCAN+rVV10 single point, 2 runs (spin-polarised): 4 s (36 atoms, 48 k-points, light settings) and 10 s (72 atoms, 96 k-points) on one H100 GPU.", "Our DFT code, r²SCAN+rVV10 single point (72 atoms, 24 k-points, spin-polarised, light settings): 72 s on 16 vCPUs (AMD EPYC).", "Our DFT code, r²SCAN+rVV10 relaxation (18 atoms, 96 k-points, spin-polarised, 4 steps): 53 s on 4 vCPUs (Intel Xeon 6975P-C).", "Our DFT code, r²SCAN+rVV10 relaxation (18 atoms, 200 k-points, spin-polarised, 3 steps): 4 s on one H100 GPU.", "Our DFT code, r²SCAN+rVV10 relaxation, 3 runs (18 atoms, spin-polarised): from 36 s (200 k-points, 3 steps) to 45 s (384 k-points, 4 steps) on 16 vCPUs, summing to 2.0 min.", "Our DFT code, r²SCAN+rVV10 relaxation (72 atoms, 96 k-points, spin-polarised, 4 steps): 2.3 min on 32 vCPUs (AMD EPYC).", "Our DFT code, r²SCAN+rVV10 single point with band energies (18 atoms, 384 k-points, bands at 68 k-points, spin-polarised): 43 s on 16 vCPUs (AMD EPYC)."]}}